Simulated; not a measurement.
{"formula": "CsCu2PdCl8", "space_group": "C2/m", "property": "band gap", "method": {"name": "HSE06, without phonons or spin–orbit coupling", "program": "dft", "known_error": "In our tests on 44 magnetic insulators of 3d metals, HSE06 missed the measured gap, mostly an edge of absorption, by 0.7 eV on average, and was usually too wide."}, "notes": ["Whether the gap is direct is judged in the zone of the magnetic cell, which is twice as large as the crystal's primitive cell and folds its bands.", "The remaining notes are on the crystal's structure and ground state.", "r²SCAN binds monovalent Cu in halides too weakly against divalent Cu and the metal, by 0.3 to 0.5 eV for each Cu atom in our tests against measurement. So it makes the real CuCl, CuBr and CuI unstable, and halides with less Cu too stable.", "Without a U, r²SCAN+rVV10 can turn an insulating oxide or halide with moments into a metal.", "r²SCAN+rVV10 can give a metal moments that are too large, or that the real one lacks, and can choose the wrong order."], "caution": "The crystal's structure or ground state is in some doubt; see the notes after the results.", "structure": {"cell": {"a": 9.694, "b": 6.963, "c": 9.747, "beta": 111.13}, "sites": [["Cs", "2a", 0, 0, 0], ["Cu", "4i", 0.2118, 0, 0.6952], ["Pd", "2d", 0, 0.5, 0.5], ["Cl", "4i", 0.2498, 0, 0.4855], ["Cl", "4i", 0.3244, 0, 0.9301], ["Cl", "8j", 0.0708, 0.2674, 0.6899]], "relaxed_in": "r²SCAN+rVV10", "starting_structure": "a calculated one from the Alexandria database"}, "values": {"band_gap_eV": 0.51, "gap_type": "indirect", "least_direct_gap_eV": 0.59, "sizes_of_the_largest_moments_within_atomic_spheres_μB": {"Cu": 0.6, "Pd": 0.46}}, "ground_state": {"method": "r²SCAN+rVV10", "program": "dft", "energy_above_hull_meV_per_atom": 94, "band_gap_eV": 0.0, "magnetic_order": "antiferromagnetic", "kind_of_order_is_decided_in_this_method": false}, "notes_on_the_results": {"notes": ["The structure was relaxed as a metal's, since r²SCAN+rVV10 leaves it no gap.", "The remaining notes are on the crystal's structure and ground state.", "The crystal's relaxation began in space group P-1 with 12 atoms in the primitive cell, and ended within 0.03 Å of the higher symmetry of space group C2/m.", "The magnetic order is undecided, since the lowest states are too close to rank with confidence."]}, "run_times": {"this_property": ["HSE06 single point with band energies, 5 runs (24 atoms, 16 k-points, spin-polarised): from 2.1 min (bands at 7 k-points) to 4.1 min (bands at 15 k-points) on 32 vCPUs (Intel Xeon), summing to 13 min.", "PBEsol+U single point, 2 runs (24 atoms, 9 k-points, spin-polarised): 29 to 38 s each on 4 vCPUs (Intel Xeon).", "PBEsol+U search for the lowest filling of the orbitals (24 atoms, 9 k-points, spin-polarised, light settings): 75 s on 4 vCPUs (Intel Xeon).", "Together these used 7.0 vCPU-hours."]}}